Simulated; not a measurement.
{"formula": "SrSiN2", "space_group": "P2_1/c", "property": "point defect", "of": {"defect": "P on Si's site"}, "method": {"name": "r²SCAN supercell at one k-point, searched from several starting structures in PBEsol, corrected for its size, and set against HSE06's band edges", "program": "VASP 6.6.1, with our DFT code for the band edges and the permittivity, and pydefect 0.10.1 for the correction", "known_error": "Twenty donors' levels were 0.15 eV from measured ones on average, but the seven deeper than 0.1 eV were 0.4 off and the worst 1.4; formation energies were 0.5 eV off for Schottky and Frenkel pairs, nearly all in halides, and a like calculation of neutral oxygen vacancies was 0.8 eV off."}, "notes": ["Charges from +1 to −1 were calculated, in a supercell of 64 atoms whose images lie 9.6 Å apart. There, at one mean-value k-point, away from Γ, VASP relaxed nine defect structures with PBEsol, and then, with r²SCAN, the best at each charge that the defect held. A relaxation stops, often at its first step in the second functional, once it is predicted to gain under 4 meV more in the first or 8 meV in the second, and that gain is counted. One that runs out of steps may have up to 50 meV left. The size correction (after Kumagai and Oba) uses a static permittivity of 13.7 to 16.0 by axis.", "The remaining notes are on the crystal's structure and ground state.", "The gap in r²SCAN is typically 20 to 30% too narrow, by our tests."], "caution": "Some of these results are doubtful; see the notes after them.", "structure": {"cell": {"a": 5.995, "b": 7.273, "c": 5.509, "beta": 113.49}, "sites": [["Sr", "4e", 0.1617, 0.0707, 0.3241], ["Si", "4e", 0.3926, 0.6413, 0.4343], ["N", "4e", 0.2819, 0.7274, 0.1188], ["N", "4e", 0.2932, 0.0899, 0.9162]], "relaxed_in": "r²SCAN", "starting_structure": "a measured one from the Crystallography Open Database"}, "values": {"host_band_gap_eV": 4.08, "stable_charges": [1, -1], "further_charges_may_be_stable": true, "transition_levels": [{"charges": "+1/-1", "above_valence_band_eV": 3.11, "below_conduction_band_eV": 0.97}], "formation_energy_with_fermi_level_at_valence_band_top_eV": {"+1": -1.71, "-1": 4.5}, "formation_energy_with_fermi_level_in_mid_gap_eV": 0.33, "growth_for_these_energies": {"favours_the_defect": "most", "chemical_potentials_from_elements_at_0_K_eV": {"P": -0.92, "Si": -1.78}, "in_equilibrium_with": ["solid SrP from the Materials Project", "solid Sr₃P₃N₇ from OQMD"]}}, "ground_state": {"method": "r²SCAN", "program": "our DFT code", "energy_above_hull_meV_per_atom": 0, "magnetic_order": "none"}, "notes_on_the_results": {"notes": ["Aligned by the mean electrostatic potential, HSE06's valence-band top lies 0.58 eV below r²SCAN's, and its conduction-band bottom 0.09 eV above r²SCAN's, whose gap is 3.41 eV with the supercell's settings. Unless it is said below, a deep level stays put while those edges move, so its depth changes by that edge's shift.", "The level (+1/−1) is where those two charges cross, but the charge 0 may be stable between them, since the search for a trapped electron found only one that has at most a quarter of its orbital on any one atom, and whose depth this method can't give. Such a carrier can still be a small polaron that one atom shares with its neighbours. By r²SCAN or r²SCAN+rVV10, with the self-interaction taken out, most that we examined had over two thirds of their orbital on seven atoms. The charge of −1 may not be stable at all, since the state at a charge of 0 may lie lower.", "At a charge of +1, it has 4 N at 1.63 to 1.68 Å, where Si had 4 N at 1.71 to 1.77 Å. At a charge of −1, it has 3 N at 1.70 Å, where Si had 4 N at 1.71 to 1.77 Å (of which 1 N is now 2.99 Å away), and lies 0.8 Å off the site.", "These further numbers aren't settled. A state at a charge of 0 isn't counted, since a carrier might trap itself more deeply. If it is counted, then by r²SCAN's own states, at +1, 0 and −1, the metastable (+1/0) lies 0.37 eV below the conduction-band bottom. At a charge of 0 the search for a trapped electron found one that is bound by 0.61 eV, but only 18% of it lies on its leading atom. The distortion that traps the electron costs 1.68 eV, so that its light would peak at 1.78 eV.", "N₂ is taken as no richer than at 1000 K and 1 bar, and all else is at 0 K. With the Fermi level less than 1.71 eV above the valence-band top its energy is below zero, so it would form until it had pushed the Fermi level back.", "Only the nearest neighbours are listed, so longer bonds may be left out. HSE06 often makes so wide a gap too narrow, by a few tenths of an eV or, in the widest, by over 2 eV, so levels may lie further from one edge or both than is given, and one just inside the true gap may be missed. The edges' error also passes into the formation energies of charged states, and of those with a shallow or localised carrier."]}, "run_times": {"this_property": ["Our DFT code, r²SCAN single point (16 atoms, 48 k-points): 7 s on 4 vCPUs (AMD EPYC).", "Our DFT code, HSE06 single point with band energies (16 atoms, 24 k-points, bands at 3 k-points): 47 s on 16 vCPUs (AMD EPYC).", "Our DFT code, r²SCAN single point with band energies (16 atoms, 90 k-points, bands at 4 k-points): 13 s on 4 vCPUs (AMD EPYC).", "Our DFT code, r²SCAN DFPT Γ-point phonons, permittivity and Born charges with their ground state (16 atoms, 48 k-points, further k-points of its own for the field's response): 28 s on 16 vCPUs (AMD EPYC).", "pydefect, finite-size charge corrections, 16 runs: 2 to 5 s each on 4 vCPUs, summing to 45 s.", "Its runs, timed or not, include those on the perfect crystal, and any on an element, but not those behind its hull of competing phases."]}}